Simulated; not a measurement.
{"formula": "Mg2Pd5Au", "space_group": "Pbam", "property": "Bader charges", "method": {"name": "r²SCAN, with Bader's analysis of the density", "program": "our DFT code", "known_error": "In our tests on over 100 crystals, our DFT code's and VASP's mean charges of an element differed by 0.01 e in the median, and by about 0.3 e at most, in perchlorates, where our DFT code's match a calculation with all the electrons."}, "notes": ["A Bader charge is not an oxidation state: in a salt it's usually smaller, and in an alloy it also counts how the atoms share the space.", "Our own script averages the atoms' charges, and gives any maximum of the density on a bond between two like atoms of a non-metal or metalloid to those atoms.", "Electrons between the atoms, as in an electride, count as an atom's unless the density has a maximum there.", "The values leave out spin–orbit coupling."], "values": {"mean_charges_e": {"Mg": 1.63, "Pd": -0.52, "Au": -0.66}, "mean_basin_volumes_Å3": {"Mg": 5.4, "Pd": 18.5, "Au": 20.7}}, "structure": {"cell": {"a": 5.586, "b": 11.175, "c": 3.978}, "sites": [["Mg", "4g", 0.24, 0.128, 0], ["Pd", "2b", 0, 0, 0.5], ["Pd", "4g", 0.247, 0.3746, 0], ["Pd", "4h", 0.0082, 0.75, 0.5], ["Au", "2d", 0, 0.5, 0.5]], "relaxed_in": "r²SCAN", "starting_structure": "a calculated one from the Alexandria database"}, "ground_state": {"method": "r²SCAN", "program": "our DFT code", "energy_above_hull_meV_per_atom": 11, "magnetic_order": "none"}, "run_times": {"this_property": ["Our DFT code, r²SCAN single point with Bader charges (16 atoms, 378 k-points): 24 s on 16 vCPUs (AMD EPYC)."]}}